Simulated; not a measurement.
{"formula": "HfAu2", "space_group": "I4/mmm", "property": "magnetic order and moments", "units": {"net spin moment": "μB per formula unit"}, "notes": ["A ground state's magnetic order is among collinear orders.", "A ground state's net spin moment is of the spins alone.", "A hybrid's magnetic order is among a few collinear orders from r²SCAN's search.", "The starting structure is a calculated one from the Materials Project, with 3 atoms in the primitive cell.", "Each ground state has the lowest of a few collinear magnetic orders, which needn't be the real crystal's.", "A method without structure_from relaxed the crystal itself. Its time sums all of its runs on this crystal, with any search of magnetic orders. A method with structure_from starts from that ground state, whose runs its time leaves out, and so does one with relaxed_again_from, which then relaxes the crystal by its own method. Runs on elements and free atoms, which many crystals share, are mostly left out too. Machines differ, so like runs' times can differ severalfold. K-points are counted before symmetry."], "calculated": {"the local density approximation": [{"method": "LDA", "program": "our DFT code", "values": {"magnetic order": "none", "net spin moment": 0.0}, "vCPU_hours": 0.048, "longest_run": "Our DFT code, LDA relaxation (3 atoms, 4,000 k-points, 4 steps): 12 s on 4 vCPUs (AMD EPYC)"}], "GGAs": [{"method": "AM05", "program": "VASP 6.6.1", "values": {"magnetic order": "none", "net spin moment": 0.0}}, {"method": "BLYP", "program": "our DFT code", "values": {"magnetic order": "none", "net spin moment": 0.0}, "vCPU_hours": 0.082, "longest_run": "Our DFT code, BLYP relaxation (3 atoms, 3,888 k-points, 5 steps): 12 s on 4 vCPUs (AMD EPYC)"}, {"method": "PBE", "program": "VASP 6.6.1", "values": {"magnetic order": "none", "net spin moment": 0.0}}, {"method": "PBE", "program": "our DFT code", "values": {"magnetic order": "none", "net spin moment": 0.0}, "vCPU_hours": 0.079, "longest_run": "Our DFT code, PBE relaxation (3 atoms, 4,000 k-points, 4 steps): 13 s on 4 vCPUs (AMD EPYC)"}, {"method": "PBEsol", "program": "our DFT code", "values": {"magnetic order": "none", "net spin moment": 0.0}, "vCPU_hours": 0.042, "longest_run": "Our DFT code, PBEsol relaxation (3 atoms, 4,000 k-points, 4 steps): 10 s on 4 vCPUs (AMD EPYC)"}, {"method": "PBEsol", "program": "VASP 6.6.1", "values": {"magnetic order": "none", "net spin moment": 0.0}}, {"method": "revPBE", "program": "our DFT code", "values": {"magnetic order": "none", "net spin moment": 0.0}, "vCPU_hours": 0.087, "longest_run": "Our DFT code, revPBE single point (6 atoms, 288 k-points, spin-polarised, light settings): 11 s on 4 vCPUs (AMD EPYC)"}, {"method": "RPBE", "program": "our DFT code", "values": {"magnetic order": "none", "net spin moment": 0.0}, "vCPU_hours": 0.11, "longest_run": "Our DFT code, RPBE single point (6 atoms, 288 k-points, spin-polarised, light settings): 15 s on 4 vCPUs (AMD EPYC)"}], "GGAs with dispersion forces": [{"method": "BEEF-vdW", "program": "VASP 6.6.1", "values": {"magnetic order": "none", "net spin moment": 0.0}}, {"method": "optB86b-vdW", "program": "VASP 6.6.1", "values": {"magnetic order": "none", "net spin moment": 0.0}}, {"method": "optB88-vdW", "program": "VASP 6.6.1", "values": {"magnetic order": "none", "net spin moment": 0.0}}, {"method": "PBE+D3", "program": "our DFT code", "values": {"magnetic order": "none", "net spin moment": 0.0}, "vCPU_hours": 0.047, "longest_run": "Our DFT code, PBE+D3 relaxation (3 atoms, 4,000 k-points, 4 steps): 11 s on 4 vCPUs (AMD EPYC)"}, {"method": "rev-vdW-DF2", "program": "VASP 6.6.1", "values": {"magnetic order": "none", "net spin moment": 0.0}}, {"method": "revPBE+D3", "program": "our DFT code", "values": {"magnetic order": "none", "net spin moment": 0.0}, "vCPU_hours": 0.051, "longest_run": "Our DFT code, revPBE+D3 relaxation (3 atoms, 4,000 k-points, 5 steps): 15 s on 4 vCPUs (AMD EPYC)"}, {"method": "rVV10", "program": "VASP 6.6.1", "values": {"magnetic order": "none", "net spin moment": 0.0}}, {"method": "vdW-DF-cx", "program": "VASP 6.6.1", "values": {"magnetic order": "none", "net spin moment": 0.0}}, {"method": "vdW-DF2", "program": "VASP 6.6.1", "values": {"magnetic order": "none", "net spin moment": 0.0}}, {"method": "vdW-DF3-opt2", "program": "VASP 6.6.1", "values": {"magnetic order": "none", "net spin moment": 0.0}}], "meta-GGAs": [{"method": "LAK", "program": "VASP 6.6.1", "qualified_as": {"magnetic order": "undecided"}, "values": {"magnetic order": "ferromagnetic", "net spin moment": 0.21}}, {"method": "MS2", "program": "VASP 6.6.1", "values": {"magnetic order": "none", "net spin moment": 0.0}}, {"method": "OFR2", "program": "VASP 6.6.1", "values": {"magnetic order": "none", "net spin moment": 0.0}}, {"method": "revTPSS", "program": "VASP 6.6.1", "values": {"magnetic order": "none", "net spin moment": 0.0}}, {"method": "r²SCAN", "program": "our DFT code", "qualified_as": {"magnetic order": "undecided"}, "values": {"magnetic order": "ferromagnetic", "net spin moment": 0.17}, "vCPU_hours": 0.32, "H100_GPU_hours": 0.0012, "longest_run": "Our DFT code, r²SCAN single point with band energies (3 atoms, 4,000 k-points, bands at 348 k-points, spin-polarised): 29 s on 16 vCPUs (Intel Xeon)"}, {"method": "r²SCAN", "program": "VASP 6.6.1", "qualified_as": {"magnetic order": "undecided"}, "values": {"magnetic order": "ferromagnetic", "net spin moment": 0.17}}, {"method": "r²SCAN", "program": "ABINIT 10.8.3", "qualified_as": {"magnetic order": "undecided"}, "values": {"magnetic order": "ferromagnetic", "net spin moment": 0.16}}, {"method": "r²SCAN+D3", "program": "our DFT code", "qualified_as": {"magnetic order": "undecided"}, "values": {"magnetic order": "ferromagnetic", "net spin moment": 0.17}, "vCPU_hours": 0.27, "longest_run": "Our DFT code, r²SCAN+D3 single point (6 atoms, 288 k-points, spin-polarised, light settings): 23 s on 4 vCPUs (AMD EPYC)"}, {"method": "r²SCAN+D4", "program": "our DFT code", "qualified_as": {"magnetic order": "undecided"}, "values": {"magnetic order": "ferromagnetic", "net spin moment": 0.17}, "vCPU_hours": 0.24, "longest_run": "Our DFT code, r²SCAN+D4 single point (6 atoms, 288 k-points, spin-polarised, light settings): 24 s on 4 vCPUs (AMD EPYC)"}, {"method": "r²SCAN+rVV10", "program": "our DFT code", "qualified_as": {"magnetic order": "undecided"}, "values": {"magnetic order": "ferromagnetic", "net spin moment": 0.17}, "vCPU_hours": 0.32, "longest_run": "Our DFT code, r²SCAN+rVV10 single point (6 atoms, 288 k-points, spin-polarised, light settings): 34 s on 4 vCPUs (AMD EPYC)"}, {"method": "SCAN", "program": "VASP 6.6.1", "values": {"magnetic order": "none", "net spin moment": 0.0}}], "hybrid functionals": [{"method": "B3LYP", "program": "our DFT code", "values": {"magnetic order": "none", "net spin moment": 0.0}, "vCPU_hours": 2.1, "H100_GPU_hours": 0.0012, "longest_run": "Our DFT code, B3LYP relaxation (3 atoms, 432 k-points, 6 steps): 3.5 min on 16 vCPUs (Intel Xeon)"}, {"method": "HSE06", "program": "our DFT code", "qualified_as": {"magnetic order": "with moments that are too faint to trust"}, "values": {"magnetic order": "ferromagnetic", "net spin moment": 0.28}, "vCPU_hours": 2.0, "H100_GPU_hours": 0.0012, "longest_run": "Our DFT code, HSE06 relaxation (3 atoms, 432 k-points, spin-polarised, 4 steps): 2.6 min on 16 vCPUs (AMD EPYC)"}, {"method": "HSE06", "program": "VASP 6.6.1", "values": {"magnetic order": "none", "net spin moment": 0.0}}, {"method": "HSE06+D3", "program": "our DFT code", "qualified_as": {"magnetic order": "with moments that are too faint to trust"}, "values": {"magnetic order": "ferromagnetic", "net spin moment": 0.19}, "vCPU_hours": 53, "longest_run": "Our DFT code, HSE06+D3 relaxation (3 atoms, 512 k-points, spin-polarised, 5 steps): 2.5 h on 16 vCPUs (Intel Xeon)"}, {"method": "HSEsol", "program": "our DFT code", "qualified_as": {"magnetic order": "with moments that are too faint to trust"}, "values": {"magnetic order": "ferromagnetic", "net spin moment": 0.23}, "vCPU_hours": 3.3, "H100_GPU_hours": 0.0012, "longest_run": "Our DFT code, HSEsol relaxation (3 atoms, 432 k-points, spin-polarised, 5 steps): 7.1 min on 16 vCPUs (AMD EPYC)"}, {"method": "PBE0", "program": "our DFT code", "values": {"magnetic order": "none", "net spin moment": 0.0}, "vCPU_hours": 2.9, "H100_GPU_hours": 0.0012, "longest_run": "Our DFT code, PBE0 relaxation (3 atoms, 432 k-points, 4 steps): 4.2 min on 16 vCPUs (AMD EPYC)"}, {"method": "r²SCAN0", "program": "our DFT code", "qualified_as": {"magnetic order": "its energy against the other sort of order wasn't established"}, "values": {"magnetic order": "ferromagnetic", "net spin moment": 0.31}, "vCPU_hours": 3.3, "H100_GPU_hours": 0.0012, "longest_run": "Our DFT code, r²SCAN0 relaxation (3 atoms, 432 k-points, spin-polarised, 4 steps): 4.8 min on 16 vCPUs (AMD EPYC)"}, {"method": "r²SCANh", "program": "our DFT code", "qualified_as": {"magnetic order": "its energy against the other sort of order wasn't established"}, "values": {"magnetic order": "ferromagnetic", "net spin moment": 0.29}, "vCPU_hours": 3.8, "H100_GPU_hours": 0.0012, "longest_run": "Our DFT code, r²SCANh single point (3 atoms, 432 k-points, spin-polarised): 4.9 min on 16 vCPUs (Intel Xeon)"}]}, "without_a_value": [{"methods": ["r²SCAN-L in VASP"], "why": "It gave no result. The electrons settled in another state when the bands were calculated."}]}